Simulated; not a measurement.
{"formula": "La2MgNi4Sb3", "space_group": "P-4m2", "property": "Mössbauer parameters", "of": {"nucleus": "121Sb"}, "method": {"name": "r²SCAN", "program": "dft", "known_error": "In our tests its isomer shifts missed 16 measured ones by 0.5 mm/s on average, and its quadrupole couplings missed 83 measured ones of various elements, three of them Sb's, by 10% in the median."}, "notes": ["The parameters are for atoms at rest. Velocities are for the γ ray of 37.13 keV. The coupling is eQVzz, for the ground level's tabulated quadrupole moment Q of −543 mb (Stone, IAEA, INDC(NDS)-0833, 2021). A site's number counts its element's sites in the structure's order.", "The isomer shift is against InSb, from the density at the nucleus by a straight line that is fitted to the measured shifts of 16 sites. In our tests that line put InSb itself at +0.47 mm/s, and not at zero. How well it ranks similar crystals hasn't been tested.", "Spin–orbit coupling is left out, which can move the gradients at and beside Sb. In our tests it moved some heavy elements' by next to nothing, and Bi's in Bi₂Se₃ by over half.", "Where the asymmetry is near 1, the signs and Vzz's axis say little."], "structure": {"cell": {"a": 4.38, "c": 10.326}, "sites": [["La", "2g", 0, 0.5, 0.2628], ["Mg", "1a", 0, 0, 0], ["Ni", "1c", 0.5, 0.5, 0.5], ["Ni", "1d", 0, 0, 0.5], ["Ni", "2g", 0, 0.5, 0.8691], ["Sb", "1b", 0.5, 0.5, 0], ["Sb", "2g", 0, 0.5, 0.6273]], "relaxed_in": "r²SCAN", "starting_structure": "a calculated one from the Alexandria database"}, "values": {"sites": {"Sb1": {"isomer_shift_mm_per_s": 2.39, "quadrupole_coupling_mm_per_s": 2.33, "Vzz_1e21_V_per_m2": -5.32, "asymmetry": 0, "Vzz_axis": "along c"}, "Sb2": {"isomer_shift_mm_per_s": 2.25, "quadrupole_coupling_mm_per_s": -1.32, "Vzz_1e21_V_per_m2": 3.02, "asymmetry": 0.95, "Vzz_axis": "along c (towards a neighbouring Ni)"}}, "mean_isomer_shift_mm_per_s": 2.3}, "ground_state": {"method": "r²SCAN", "program": "dft", "energy_above_hull_meV_per_atom": 45, "magnetic_order": "none"}, "notes_on_the_results": {"notes": ["By Löwdin's projections, Sb1's valence shell holds 1.60 s and 4.02 p electrons, of which the p orbital along the axis of Vzz holds 1.30 electrons, and the two across it 1.36 each on average; Sb2's valence shell holds 1.53 s and 3.77 p electrons, of which the p orbital along the axis of Vzz holds 1.24 electrons, and the two across it 1.26 each on average. These counts move charge from anions to cations, so they compare only between sites with like neighbours, and to about 0.03 electron. In our tests an imbalance of under 0.2 electron followed the gradient poorly. In a few test crystals an s electron was worth about −19 mm/s of shift, and a p electron +1."]}, "run_times": {"this_property": ["r²SCAN single point with electric field gradients, 2 runs (10 atoms): 22 s (968 k-points) and 36 s (1,960 k-points) on 16 vCPUs (AMD EPYC).", "r²SCAN single point (10 atoms, 432 k-points): 55 s on 4 vCPUs (AMD EPYC).", "Together these used 19 vCPU-minutes."]}}